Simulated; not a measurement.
{"material": "amorphous SiO₂/largely crystalline HfO₂ with an oxide layer of 75% P and 25% Ta", "family": "dipole layers between amorphous silica and largely crystalline hafnia", "design": {"dopant": "Ta", "codopant": "P", "share": 75}, "added_cations_1e14_per_cm2": {"P": 5.44, "Ta": 1.81}, "method": "Learned potentials made this structure. NEP89 quenched the two films, and PET-MAD relaxed them, and then, with every mass set to 25 u, melted the middle of the stack at 5000 K, held it at 3200 K for 4.5 ps, cooled it to 1400 K in 9 ps and then to 100 K, and relaxed it. r²SCAN at 500 eV (PAW, Γ point, dipole correction) then relaxed it for up to 12 steps, towards 0.12 eV/Å. Atoms tagged 0 stayed where the potentials put them, and those tagged 2 moved as one body. The undoped stacks' and crystalline oxides' values were calculated beforehand in the DFT code, with the same PAW files. A threshold shift is the vacuum step of a blank, which is the same stack with a layer of HfO₂, less this stack's. In trials with P alone, no chain of bonds joined the silica to the hafnia in 3 of 16 cells. The shift of such a cell is that of two separate faces with the oxide between them, and not of a bonded gate stack.", "check_against_measurements": "This method missed its check: for six elements, differences between mean shifts were 0.32 V off, where 0.25 was allowed and predicting no change gives 0.44. That supports a large change's direction, and not its size. The other quantities are unchecked.", "limits": "There is no silicon channel, gate metal or fixed charge, and the layer was put at the interface by hand. The potentials have no explicit long-range electrostatics. PET-MAD's energies favour large dipoles more than r²SCAN's do, so it probably exaggerates differences between layers. The slab's free faces can set its gap. The melt's height is fixed by an assumed volume for each oxide, which the added thickness mostly repeats.", "note": "This is one small glass. Its step scatters from glass to glass by 0.6 to 1.2 V, depending on the layer, so only the mean of many is a prediction. A state's shares are as the DFT code divides it among the atoms, and another division would give other shares.", "zero_of_the_shifts": "The blank only adds HfO₂ to HfO₂, which should shift nothing, yet its vacuum step lies 0.26 ± 0.05 V from that of the stack with no layer, for an unknown cause. So the zero of these shifts is unsure by about that much, and those from the blank were mostly more negative than the measured ones.", "r2SCAN": {"vacuum_step_hafnia_less_silica_eV": -0.876, "slab_gap_eV": 3.997, "highest_filled_state_shares": {"O": 0.94, "Si": 0.0, "Hf": 0.06, "P": 0.0, "Ta": 0.0}, "lowest_empty_state_shares": {"O": 0.35, "Si": 0.0, "Hf": 0.05, "P": 0.02, "Ta": 0.57}, "threshold_shift_V": -0.717, "largest_force_left_eV_per_angstrom": 0.557, "dopants": {"P": {"effective_coordination_number": 3.91, "oxygen_bond_angstrom": 1.533, "share_of_its_oxygens_on_Si": 0.09, "share_of_its_oxygens_on_Hf": 0.5}, "Ta": {"effective_coordination_number": 4.74, "oxygen_bond_angstrom": 1.904, "share_of_its_oxygens_on_Si": 0.0, "share_of_its_oxygens_on_Hf": 0.33}}, "Si_O_Si_bridges": 47, "oxygens_on_one_Si": 2, "O_O_bonds": 0}, "structure_from_the_learned_potentials": {"cell_angstrom": [10.5, 10.5, 30.0], "elements": "O O O Si O Si O Si O O O Si Si O Si O Si O O Si O O O Si Si O O O Si Si O Si O Si O Si O Si O Si O O Si O Si O O O O Si O O O O O O O O O O Si O Si O Si O O O O O Si O O O O O Hf O Hf Hf Hf Hf O O O O Hf O O Hf O O Hf O O Hf O O Hf O O O Hf O O O O Hf O Hf Hf O O O Hf O Hf O Hf O Hf O O Hf O O O O O O O O O O Hf Hf O Hf O Hf O O Hf O P O Ta P O O O O O P O O O O O O O P O Ta O O O P O O P O", "tags": "0001011001011100000101101101110001101010100110110100101011000011010100011111211122112121222222122211211121212212221112121112222121121121221221121111111111111111111111111111", "positions_angstrom": [[5.747, 2.725, 7.524], [1.735, 3.892, 5.556], [0.318, 4.396, 7.702], [6.248, 3.096, 9.033], [6.294, 5.914, 7.384], [4.671, 3.889, 11.39], [1.45, 3.892, 9.87], [0.259, 4.372, 6.075], [9.318, 0.576, 5.294], [8.253, 5.537, 12.027], [5.131, 6.697, 5.289], [9.918, 8.73, 11.164], [0.675, 5.072, 9.096], [1.366, 2.054, 11.653], [8.843, 1.992, 5.954], [10.344, 5.91, 5.672], [7.461, 5.685, 8.486], [9.013, 8.357, 5.934], [1.593, 8.544, 7.658], [6.722, 9.015, 10.923], [6.5, 4.325, 5.334], [5.782, 8.99, 9.583], [0.016, 10.065, 11.938], [5.953, 2.95, 5.935], [1.676, 7.97, 9.144], [6.416, 7.711, 11.834], [3.918, 0.04, 8.521], [9.891, 5.515, 10.001], [9.813, 5.748, 11.616], [4.321, 8.969, 8.867], [9.634, 3.344, 5.464], [9.035, 6.769, 6.136], [1.346, 0.962, 8.326], [1.593, 3.68, 11.456], [5.076, 2.423, 12.015], [6.416, 5.857, 5.755], [0.382, 8.56, 9.887], [2.049, 9.017, 6.176], [6.798, 1.971, 10.128], [10.226, 0.905, 8.357], [7.038, 6.355, 9.878], [4.352, 7.884, 7.627], [3.193, 3.701, 6.284], [1.642, 6.361, 9.028], [6.827, 6.164, 11.5], [0.735, 9.336, 5.318], [3.092, 8.429, 9.817], [5.634, 5.113, 11.874], [9.304, 1.963, 7.523], [6.367, 1.514, 11.649], [8.743, 6.346, 7.709], [9.842, 10.011, 7.63], [0.461, 4.675, 12.179], [4.4, 3.028, 5.371], [8.364, 9.021, 10.724], [3.531, 5.275, 6.765], [4.951, 3.764, 9.78], [3.12, 4.099, 11.838], [7.236, 1.981, 5.619], [2.794, 10.474, 6.283], [9.833, 9.723, 6.03], [7.792, 6.409, 5.181], [0.053, 1.107, 11.418], [7.259, 1.838, 13.042], [3.943, 6.858, 6.391], [9.916, 1.097, 9.933], [7.516, 4.09, 8.804], [10.108, 7.326, 11.991], [2.828, 7.73, 5.578], [3.059, 2.506, 7.406], [2.815, 0.906, 7.636], [8.759, 3.562, 14.018], [2.184, 7.662, 21.124], [3.639, 10.276, 20.188], [8.88, 5.542, 20.692], [2.377, 9.534, 17.518], [0.414, 5.592, 24.389], [6.452, 9.304, 14.896], [9.529, 9.432, 19.442], [0.087, 6.519, 20.736], [2.165, 8.257, 23.284], [7.413, 5.593, 24.389], [1.374, 0.401, 15.67], [5.578, 5.413, 21.022], [7.414, 6.845, 22.805], [10.028, 10.018, 17.598], [9.163, 8.256, 23.287], [3.524, 9.615, 15.292], [7.411, 4.121, 23.001], [5.66, 3.006, 23.291], [0.412, 9.372, 23.001], [9.162, 4.445, 24.816], [7.414, 0.341, 24.395], [7.411, 1.595, 22.813], [0.463, 7.877, 19.208], [0.413, 0.34, 24.395], [5.668, 9.694, 24.816], [2.163, 4.443, 24.819], [10.42, 1.308, 16.845], [0.645, 2.348, 18.513], [7.416, 9.374, 22.998], [5.346, 9.843, 17.56], [7.191, 6.422, 20.82], [6.462, 1.425, 16.001], [5.658, 1.637, 24.768], [0.822, 10.369, 20.151], [2.161, 6.885, 24.757], [0.326, 1.846, 20.497], [5.663, 6.888, 24.759], [3.912, 5.593, 24.387], [2.189, 8.966, 19.472], [3.91, 4.12, 22.999], [9.161, 9.692, 24.819], [9.164, 1.635, 24.768], [1.619, 4.456, 18.384], [0.879, 5.874, 17.259], [10.355, 7.179, 16.232], [2.16, 1.633, 24.77], [5.406, 9.347, 19.571], [5.66, 4.447, 24.813], [3.949, 6.443, 20.598], [1.325, 8.384, 15.568], [6.046, 0.58, 20.228], [2.161, 3.003, 23.294], [0.413, 6.844, 22.804], [3.913, 6.846, 22.804], [2.165, 9.691, 24.814], [5.61, 2.822, 21.246], [9.165, 6.886, 24.761], [7.074, 3.116, 18.976], [7.482, 8.809, 18.742], [0.413, 1.593, 22.812], [2.206, 2.47, 21.068], [6.697, 7.593, 16.602], [9.161, 3.005, 23.293], [4.06, 1.717, 20.624], [3.91, 1.594, 22.812], [5.666, 8.257, 23.285], [9.22, 2.878, 21.21], [3.915, 0.34, 24.394], [3.918, 9.373, 23.001], [8.9, 0.684, 20.107], [7.432, 2.024, 20.645], [0.413, 4.12, 23.002], [2.143, 9.624, 16.003], [9.502, 1.986, 12.303], [5.253, 10.491, 15.915], [7.472, 7.467, 17.928], [3.198, 5.204, 19.305], [3.961, 2.239, 18.662], [9.16, 1.159, 14.705], [5.782, 8.084, 21.101], [6.72, 6.474, 18.772], [7.248, 7.948, 15.076], [5.226, 3.508, 16.925], [6.848, 6.834, 14.221], [3.966, 7.9, 19.178], [0.746, 4.786, 20.108], [8.106, 4.321, 16.273], [8.741, 8.218, 15.266], [2.72, 3.516, 16.893], [3.946, 2.695, 17.187], [3.932, 1.457, 16.276], [7.122, 2.886, 17.157], [9.81, 5.62, 14.988], [9.106, 8.135, 21.087], [10.421, 3.324, 15.92], [8.69, 2.02, 13.604], [8.581, 1.799, 17.33], [6.294, 10.405, 11.681], [9.364, 4.219, 15.348], [8.922, 7.09, 17.702]]}, "structure_after_r2SCAN": {"cell_angstrom": [10.5, 10.5, 30.0], "elements": "O O O Si O Si O Si O O O Si Si O Si O Si O O Si O O O Si Si O O O Si Si O Si O Si O Si O Si O Si O O Si O Si O O O O Si O O O O O O O O O O Si O Si O Si O O O O O Si O O O O O Hf O Hf Hf Hf Hf O O O O Hf O O Hf O O Hf O O Hf O O Hf O O O Hf O O O O Hf O Hf Hf O O O Hf O Hf O Hf O Hf O O Hf O O O O O O O O O O Hf Hf O Hf O Hf O O Hf O P O Ta P O O O O O P O O O O O O O P O Ta O O O P O O P O", "tags": "0001011001011100000101101101110001101010100110110100101011000011010100011111211122112121222222122211211121212212221112121112222121121121221221121111111111111111111111111111", "positions_angstrom": [[5.747, 2.725, 7.524], [1.735, 3.892, 5.556], [0.318, 4.396, 7.702], [6.217, 3.126, 9.02], [6.294, 5.914, 7.384], [4.557, 3.871, 11.306], [1.345, 3.866, 9.895], [0.259, 4.372, 6.075], [9.318, 0.576, 5.294], [8.184, 5.518, 12.053], [5.131, 6.697, 5.289], [9.87, 8.731, 11.154], [0.618, 5.068, 9.114], [1.226, 2.081, 11.735], [8.843, 1.992, 5.954], [10.344, 5.91, 5.672], [7.461, 5.685, 8.486], [9.013, 8.357, 5.934], [1.593, 8.544, 7.658], [6.683, 8.978, 10.909], [6.5, 4.325, 5.334], [5.763, 8.944, 9.56], [-0.039, 10.055, 11.945], [5.953, 2.95, 5.935], [1.644, 7.971, 9.15], [6.385, 7.687, 11.84], [3.918, 0.04, 8.521], [9.818, 5.507, 9.997], [9.731, 5.748, 11.616], [4.3, 8.962, 8.865], [9.634, 3.344, 5.464], [9.035, 6.769, 6.136], [1.346, 0.962, 8.326], [1.492, 3.691, 11.486], [4.838, 2.335, 11.831], [6.416, 5.857, 5.755], [0.352, 8.578, 9.882], [2.049, 9.017, 6.176], [6.706, 1.951, 10.071], [10.226, 0.905, 8.357], [7.021, 6.338, 9.885], [4.352, 7.884, 7.627], [3.193, 3.701, 6.284], [1.589, 6.359, 9.057], [6.754, 6.124, 11.513], [0.735, 9.336, 5.318], [3.065, 8.43, 9.809], [5.579, 5.032, 11.799], [9.304, 1.963, 7.523], [6.174, 1.471, 11.543], [8.743, 6.346, 7.709], [9.842, 10.011, 7.63], [0.372, 4.692, 12.196], [4.4, 3.028, 5.371], [8.318, 9.036, 10.712], [3.531, 5.275, 6.765], [4.887, 3.796, 9.699], [3.029, 4.128, 11.797], [7.236, 1.981, 5.619], [2.794, 10.474, 6.283], [9.833, 9.723, 6.03], [7.792, 6.409, 5.181], [-0.051, 1.104, 11.457], [7.005, 1.908, 12.912], [3.943, 6.858, 6.391], [9.895, 1.105, 9.935], [7.516, 4.09, 8.804], [10.028, 7.325, 11.96], [2.828, 7.73, 5.578], [3.059, 2.506, 7.406], [2.815, 0.906, 7.636], [8.524, 3.434, 14.076], [0.875, 7.043, 20.998], [2.385, 9.705, 20.057], [7.625, 4.968, 20.758], [1.254, 8.864, 17.436], [-0.852, 4.988, 24.301], [5.374, 8.758, 14.858], [8.254, 8.861, 19.39], [-1.172, 5.916, 20.62], [0.899, 7.653, 23.196], [6.147, 4.989, 24.301], [0.361, -0.082, 15.699], [4.35, 4.837, 20.982], [6.149, 6.241, 22.718], [8.955, 9.295, 17.485], [7.897, 7.652, 23.199], [2.444, 9.067, 15.199], [6.146, 3.517, 22.914], [4.395, 2.401, 23.203], [-0.853, 8.767, 22.914], [7.896, 3.841, 24.728], [6.149, -0.264, 24.307], [6.145, 0.99, 22.726], [-0.805, 7.31, 18.983], [-0.852, -0.264, 24.308], [4.402, 9.089, 24.729], [0.898, 3.839, 24.731], [9.326, 0.704, 16.827], [-0.482, 1.618, 18.479], [6.15, 8.77, 22.91], [4.254, 9.357, 17.494], [5.932, 5.859, 20.724], [5.318, 0.913, 15.73], [4.392, 1.033, 24.68], [-0.455, 9.727, 20.126], [0.896, 6.281, 24.669], [-0.912, 1.23, 20.431], [4.397, 6.284, 24.671], [2.646, 4.989, 24.299], [0.968, 8.382, 19.396], [2.644, 3.516, 22.911], [7.895, 9.088, 24.732], [7.899, 1.031, 24.68], [0.429, 3.964, 18.17], [0.102, 5.634, 17.266], [9.35, 7.053, 16.699], [0.895, 1.029, 24.682], [4.174, 8.764, 19.48], [4.395, 3.843, 24.725], [2.707, 5.828, 20.527], [0.194, 7.929, 15.408], [4.795, -0.042, 20.227], [0.895, 2.398, 23.206], [-0.853, 6.24, 22.716], [2.648, 6.241, 22.716], [0.9, 9.087, 24.727], [4.36, 2.244, 21.138], [7.9, 6.282, 24.673], [5.957, 2.416, 18.776], [6.249, 8.177, 18.662], [-0.853, 0.989, 22.724], [0.947, 1.897, 21.005], [5.569, 6.959, 16.484], [7.895, 2.401, 23.205], [2.803, 1.141, 20.548], [2.644, 0.99, 22.724], [4.4, 7.653, 23.197], [7.964, 2.256, 21.123], [2.65, -0.264, 24.307], [2.652, 8.769, 22.913], [7.64, 0.128, 19.913], [6.17, 1.441, 20.53], [-0.853, 3.516, 22.914], [1.065, 9.08, 15.914], [9.331, 1.886, 12.365], [4.134, 9.939, 15.821], [6.229, 6.81, 17.871], [1.955, 4.525, 19.341], [2.81, 1.682, 18.602], [8.628, 0.984, 14.658], [4.558, 7.52, 21.023], [5.358, 5.882, 18.679], [6.306, 7.5, 15.087], [4.127, 2.933, 16.871], [6.18, 6.43, 14.089], [2.729, 7.302, 19.134], [-0.632, 4.238, 19.801], [6.983, 3.717, 16.052], [7.69, 7.947, 15.53], [1.633, 2.97, 16.802], [2.839, 2.133, 17.132], [2.83, 0.887, 16.238], [6.021, 2.279, 16.938], [8.734, 5.446, 15.436], [7.892, 7.569, 20.965], [9.388, 3.133, 16.439], [8.39, 1.956, 13.569], [7.436, 1.106, 17.094], [6.19, 10.366, 11.629], [8.466, 3.991, 15.589], [7.66, 6.35, 17.786]]}, "run_times": ["melt and quench of 2 cells with the learned potential PET-MAD, 64 runs (172 atoms): 2,113 to 5,304 s each on 4 vCPUs (AMD EPYC, Intel Xeon).", "r²SCAN relaxation, 128 runs (172 atoms): 117 to 1,075 s each on 16 vCPUs (AMD EPYC, Intel Xeon).", "HSE06 single point, 4 runs (172 atoms): 440 to 732 s each on 16 vCPUs (AMD EPYC, Intel Xeon)."]}